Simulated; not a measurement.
{"formula": "Ca2Au8Zn3Ga", "space_group": "C222", "property": "Bader charges", "method": {"name": "r²SCAN, with Bader's analysis of the density", "program": "our DFT code", "known_error": "In our tests on over 100 crystals, our DFT code's and VASP's mean charges of an element differed by 0.01 e in the median, and by about 0.3 e at most, in perchlorates, where our DFT code's match a calculation with all the electrons."}, "notes": ["A Bader charge is not an oxidation state: in a salt it's usually smaller, and in an alloy it also counts how the atoms share the space.", "Our own script averages the atoms' charges, and gives any maximum of the density on a bond between two like atoms of a non-metal or metalloid to those atoms.", "Electrons between the atoms, as in an electride, count as an atom's unless the density has a maximum there.", "The values leave out spin–orbit coupling."], "structure": {"cell": {"a": 5.316, "b": 9.829, "c": 9.823}, "sites": [["Ca", "4k", 0.25, 0.25, 0.7511], ["Au", "4k", 0.25, 0.25, 0.0501], ["Au", "4k", 0.25, 0.25, 0.4508], ["Au", "8l", 0.2496, 0.4507, 0.2488], ["Zn", "2a", 0, 0, 0], ["Zn", "2b", 0, 0.5, 0], ["Zn", "2c", 0.5, 0, 0.5], ["Ga", "2d", 0, 0, 0.5]], "relaxed_in": "r²SCAN", "starting_structure": "a calculated one, made by putting other elements into a structure from the Materials Project or the Crystallography Open Database and relaxing it with the learned potential PET-OMat"}, "values": {"mean_charges_e": {"Ca": 1.46, "Au": -0.63, "Zn": 0.52, "Ga": 0.53}, "mean_basin_volumes_Å3": {"Ca": 12.8, "Au": 22.4, "Zn": 12.7, "Ga": 14.0}}, "ground_state": {"method": "r²SCAN", "program": "our DFT code", "energy_above_hull_meV_per_atom": 18, "magnetic_order": "none"}, "run_times": {"this_property": ["Our DFT code, r²SCAN single point with Bader charges (14 atoms, 384 k-points): 43 s on 16 vCPUs (Intel Xeon)."]}}